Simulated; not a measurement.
{"formula": "InCm2SbO7", "space_group": "Imma", "property": "refractive index and optical absorption", "method": {"name": "r²SCAN by independent particles, moved to HSE06's gap, without excitons, local fields, phonons or spin–orbit coupling", "program": "dft", "known_error": "We have no test on magnets, and in our tests on 54 other crystals with direct gaps over 1.2 eV, it missed the refractive index measured below the gap by 3% on average."}, "notes": ["In a magnet one shift for all transitions is crude, and those within an ion's own shell, which colour many such crystals, are missing. If p, d or f levels of Cm and Sb form a band edge, spin–orbit coupling mixes them, which can brighten a weak or forbidden transition, though not one that parity forbids, and can shrink the spread between polarisations. r²SCAN misplaces the f levels of Cm, so the transitions from or to them are unreliable.", "Spin–orbit coupling, which is left out, narrows the band gap by an estimated 0.30 eV, and may move the onsets by as much.", "The onsets share the error of HSE06's gap. We have no test on such magnets, and in our tests on four magnetic dioxides of actinides HSE06 missed the measured gap by 0.3 eV on average.", "The remaining notes are on the crystal's structure and ground state.", "Nearly all the compounds of Cm from which the hull is built are copies of like elements' compounds, so a missing competing phase is likelier than usual.", "The gap of an oxide of Zn, Cd, In or tetravalent Sn in r²SCAN is often half the real one.", "With spin–orbit coupling a gap in r²SCAN is usually too narrow, so it needn't be nearer the real one than the gap without.", "r²SCAN can choose the wrong magnetic order, or give one to a crystal that really has none."], "values": {"refractive_index_at_long_wavelengths": 2.03, "electronic_permittivity": 4.11, "refractive_index_at_589_nm": 2.07, "birefringence_at_long_wavelengths": 0.003, "birefringence_at_589_nm": 0.003, "abbe_number": 35, "onset_of_direct_absorption_at_1_per_μm_eV": 4.11, "onset_above_band_gap_eV": 0.82, "onset_of_direct_absorption_at_10_per_μm_eV": 5.26, "direct_absorption_at_589_nm_per_μm": 0, "efficiency_of_an_ideal_solar_cell_0.5_μm_thick_by_direct_absorption_percent": 0.3}, "structure": {"cell": {"a": 7.428, "b": 7.583, "c": 10.604}, "sites": [["In", "4c", 0.25, 0.25, 0.25], ["Cm", "4a", 0, 0, 0], ["Cm", "4d", 0.25, 0.25, 0.75], ["Sb", "4b", 0, 0, 0.5], ["O", "4e", 0, 0.25, 0.1504], ["O", "4e", 0, 0.25, 0.5649], ["O", "4e", 0, 0.25, 0.8724], ["O", "16j", 0.1967, 0.0277, 0.376]], "relaxed_in": "r²SCAN", "starting_structure": "a guess, made by putting other elements into another crystal's structure, with its cell estimated from like compounds, by learned potentials and a fit to DFT's volumes"}, "ground_state": {"method": "r²SCAN", "program": "dft", "energy_above_hull_meV_per_atom": 0, "magnetic_order": "ferrimagnetic"}, "notes_on_the_results": {"notes": ["Every transition is moved up by 1.28 eV, which makes the least direct gap 3.45 eV, as in HSE06. The band gap in HSE06 is 3.29 eV, and without a phonon or the flip of a spin nothing is absorbed between the two.", "The transition across r²SCAN's least direct gap, at Γ, is weak: its Kane energy 2|p|²/m is 0.06 eV, as a mean over polarisations (0.19 along a, 0.00 along b and 0.00 along c). The first transition at that point whose mean Kane energy is 1 eV or more lies 0.86 eV higher.", "Direct absorption that is under 1 per μm, but can still matter in a thick piece, begins at the least direct gap of 3.45 eV.", "Some polarisation reaches 1 per μm at 3.82 eV, and at 4.30 eV all of them do, a spread of 0.48 eV. By axis, it is first reached at 4.30 eV along a, 3.82 eV along b and 4.30 eV along c.", "Up to 10 eV, the mean ε₂, smoothed by 0.1 eV, has a peak of 4.2 at 7.6 eV.", "The remaining notes are on the crystal's structure and ground state.", "Its opposed Cm moments are equal, as in an antiferromagnet, and it counts as ferrimagnetic only because no symmetry relates their sites."]}, "run_times": {"this_property": ["HSE06 single point with band energies (22 atoms, 3×3×3 k-mesh, bands at 7 k-points, spin-polarised): 7.5 min on 16 vCPUs (Intel Xeon).", "r²SCAN single point with independent-particle optics, 2 runs (22 atoms, 5×5×5 k-mesh, spin-polarised): 22 s (1 k-point for the optics, 80 empty bands) and 4.6 min (113 empty bands, k·p interpolation between the k-points) on 16 vCPUs (AMD EPYC).", "Together these used 3.3 vCPU-hours."]}}